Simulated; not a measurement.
{"formula": "Ni3Cu4Au2", "space_group": "C2/m", "property": "orbital make-up of the electronic states", "method": {"name": "r²SCAN, with Löwdin's projections of the states", "program": "our DFT code", "known_error": "In our tests on 61 crystals, our DFT code and VASP agreed within 0.05 eV on a centre and 1 point on a share nine times in ten, but another choice of orbitals often changes a share by 10 to 60% of itself, and typically moves a centre by 0.1 eV, or by 0.3 for an early metal's d and 0.7 for a metal's p."}, "notes": ["Our DFT code projects the states on free atoms' orbitals, made orthogonal by Löwdin's method, and our own script averages over energy, so counts and shares are approximate.", "A shell's centre is the mean energy of the middle 80% of its filled states, over all its element's atoms, and its marks are the means around their 10% and 90% points. Its count includes its share of the bonds, so a formally empty shell has one too.", "Energies are from the Fermi level, and states are counted down to −12 eV. A shell may have gaps between its marks, so its centre is a mean and needn't be a level. Weight in a distant band can pull a mark far out, and the centre too.", "Densities of states are of both spins, and are converged to about 5%, except beside narrow peaks and in dips. Those at the Fermi level are averaged over about 0.1 eV, so beside a steep edge they take in its tail.", "The rest of the states lies in shells that aren't named, such as most elements' outer s, or in no orbital, as between the atoms. Most metals' empty p shells aren't projected on, so their neighbours' counts and shares take in part of that weight.", "These states are calculated without spin–orbit coupling, which would split Au 5d."], "caution": "The crystal's structure or ground state is in some doubt; see the notes after the results.", "structure": {"cell": {"a": 8.198, "b": 3.669, "c": 7.848, "beta": 108.24}, "sites": [["Ni", "2a", 0, 0, 0], ["Ni", "4i", 0.3399, 0, 0.4499], ["Cu", "4i", 0.0035, 0, 0.3421], ["Cu", "4i", 0.335, 0, 0.1112], ["Au", "4i", 0.331, 0, 0.7758]], "relaxed_in": "r²SCAN", "starting_structure": "a calculated one from the Alexandria database"}, "values": {"filled_shells": {"Ni 3d": {"electrons_per_atom": 9.0, "centre_eV": -1.36, "lower_mark_eV": -3.5, "upper_mark_eV": -0.4}, "Cu 3d": {"electrons_per_atom": 9.8, "centre_eV": -2.69, "lower_mark_eV": -4.4, "upper_mark_eV": -1.4}, "Au 5d": {"electrons_per_atom": 9.7, "centre_eV": -5.18, "lower_mark_eV": -6.3, "upper_mark_eV": -2.1}}, "states_at_the_fermi_level_per_eV_per_atom": 0.53, "mean_states_per_eV_per_atom_in_ranges_from_the_fermi_level": {"−1.5 to 0 eV": 1.76, "−0.3 to 0 eV": 0.75, "0 to 0.3 eV": 0.47, "0 to 1.5 eV": 0.35}, "shares_at_the_fermi_level_percent": {"Ni 3d": 66, "Cu 3d": 10, "Au 5d": 5, "the rest": 20}, "states_at_the_fermi_level_per_eV_per_atom_of_its_element": {"Ni 3d": 1.05, "Cu 3d": 0.12, "Au 5d": 0.11}}, "ground_state": {"method": "r²SCAN", "program": "our DFT code", "energy_above_hull_meV_per_atom": 73, "magnetic_order": "ferromagnetic", "kind_of_order_is_decided_in_this_method": false}, "notes_on_the_results": {"notes": ["Within 1.5 eV of the Fermi level the density of states, per eV and atom and averaged over about 0.1 eV, is highest (2.65) at −0.65 eV. Within 1.5 eV of the Fermi level it is lowest (0.26) at the upper end of that range.", "The remaining notes are on the crystal's structure and ground state.", "The magnetic order is undecided, since the lowest states are too close to rank with confidence. DFT often gives a metal weak moments that the real one lacks, so this one's may not be real."]}, "run_times": {"this_property": ["Our DFT code, r²SCAN single point with density of states (9 atoms, 605 k-points, 3,600-point k-mesh for the density of states, spin-polarised): 4.0 min on 16 vCPUs (Intel Xeon)."]}}